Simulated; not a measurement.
{"material": "P6₃/m Nb₃S₄(10-10) on Cmcm YGe(111)", "family": "joints between two conductors", "design": {"substrate": "YGe", "film": "Nb3S4", "fit": 1}, "method": "One abrupt interface between two stoichiometric slabs in vacuum, at 0 K, with the film strained to the substrate. Indices are on the axes of each space group's standard setting. Each crystal was relaxed beforehand in r²SCAN+rVV10 in VASP. The learned potential PET-MAD ranked its faces and endings, and with D3 chose the arrangement, and but for magnetic metals and some other magnets set the film's thinning and inner displacements and each slab's far face, which DFT holds as they are. r²SCAN+rVV10 in our DFT code (PAW, 480 eV, dipole correction) relaxed up to 6 Å on each side of the interface, and the same atoms of each slab alone, for up to three pairs of endings. The values are those of the pair with the highest work of separation less the cost of its two cuts, which is the potential's less what the bare slabs gain in DFT.", "check_against_measurements": {"summary": "The works were compared with published values for 30 pairs. The 6 pairs of solid elements, whose values rest on estimated surface energies, were 0.27 J/m² off (root mean square), but the 24 of a metal on a carbide, nitride or boride, mostly measured as liquid drops and then raised by 28% (the median by which the solid metals' calculated surface energies exceed their liquids' measured surface tensions), were 1.3 J/m² too high on average, and their differences hardly beat predicting none (1.15 against 1.26 J/m²). The work functions of 41 faces, nearly all of elements, were 0.31 eV off, and 0.11 eV too low on average. Works between other compounds, and the distance, are unchecked. About a fifth of the library was added after this comparison: most of its magnets, ordered alloys and semimetals, every crystal of over 24 atoms, and those with Pr, Nd or a noble gas.", "properties": {"work of separation": {"bar": "missed, with an error in a change of 1.18 J/m², against a bar of 0.45 and 1.44 for predicting no change", "least_change_taken_as_resolved": "1.45 J/m²"}, "contact potential": {"bar": "missed, with an error in a change of 0.41 eV, against a bar of 0.30 and 0.82 for predicting no change", "least_change_taken_as_resolved": "0.45 eV"}}}, "warnings": ["Nothing tests how far the two crystals would react in time, or whether this interface could be grown. Other faces, endings or oxygen contents can give very different values."], "substrate": {"formula": "YGe", "space_group": "Cmcm", "lattice_lengths_A": [4.276, 10.685, 3.942], "face": "(111)", "cells_in_the_ending": 1, "outer_planes_before_relaxing": "YGe, YGe at 0.8 Å, YGe at 2.9 Å", "on_the_relaxed_bare_face": "each element's outermost atom lies at a depth of 0.0 Å for Ge and 0.3 Å for Y", "bare_work_function_eV": 3.76}, "film": {"formula": "Nb3S4", "space_group": "P6_3/m", "lattice_lengths_A": [9.586, 9.586, 3.385], "face": "(10-10)", "cells_in_the_ending": 1, "outer_planes_before_relaxing": "Nb, S at 0.5 Å, S at 1.4 Å, Nb at 1.9 Å", "on_the_relaxed_bare_face": "each element's outermost atom lies at a depth of 0.0 Å for Nb and 0.3 Å for S", "note": "The lattice lengths are the unstrained crystal's, and the bare levels the strained film's.", "bare_work_function_eV": 3.62}, "fit": "2 cells of Nb₃S₄(10-10) on 2 of YGe(111), with [0001] along [11-2], in 64.4 Å² and 96 atoms; the film is strained by +3.1% and −3.7% in the plane and +0.1% along its normal", "values": {"work_of_separation_J_per_m2": 1.83, "shortest_distance_across_A": 2.46, "contact_potential_eV": -0.13}, "standard_errors": {}, "definitions": {"work_of_separation_J_per_m2": "The energy to part the interface into two relaxed slabs, with the film still strained.", "shortest_distance_across_A": "The shortest distance between an atom of the substrate and one of the film.", "contact_potential_eV": "The film's work function less the substrate's, on the bare faces that join."}, "search": ["the learned potential PET-MAD, with D3's dispersion, relaxed 32 placings of 2 pairs of endings, and has a work of separation of 1.98 J/m² for this one", "YGe ends, before relaxing and in one cell of its face, in YGe, YGe at 0.8 Å, YGe at 2.9 Å", "Nb₃S₄ ends, before relaxing and in one cell of its face, in Nb, S at 0.5 Å, S at 1.4 Å, Nb at 1.9 Å"], "other_endings": ["in the same DFT with Nb₃S₄ ending in S, S₂ at 0.4 Å, Nb at 0.7 Å, Nb₂ at 1.8 Å, which ranks 0.39 J/m² behind: contact potential +1.22 eV and work of separation 1.43 J/m², with a bare work function of 4.98 eV for Nb₃S₄ and S–Ge nearest across (its joined cell's furthest atom, of Y, moved 0.40 Å)"], "bonding": "shortest distance across 2.46 Å (Nb–Ge, the film's atom first); contacts within 1.17 times their covalent radii and 0.7 Å of both atoms' shortest: Nb–Ge 4.7 per nm² at 2.46–3.08 Å, S–Y 6.2 per nm² at 2.61–3.10 Å, Nb–Y 3.1 per nm² at 3.16–3.37 Å", "structure": {"cell_A": [[-4.166, 5.595, 0.0], [-7.343, -5.595, 0.0], [0.0, 0.0, 43.2]], "symbols": "Ge Y Y Ge Ge Y Y Ge Ge Y Y Ge Ge Y Y Ge Ge Y Y Ge Ge Y Y Ge Ge Y Y Ge Ge Y Y Ge Ge Y Y Ge Ge Y Y Ge S S S Nb Nb Nb Nb S S S Nb S S Nb S S S Nb Nb Nb Nb S S S Nb S S Nb S S S Nb Nb Nb Nb S S S Nb S S Nb S S S Nb Nb Nb Nb S S S Nb S S Nb", "substrate_atoms": 40, "positions_from_the_learned_potential_A": [[-1.08, 0.44, 7.12], [-7.05, -2.45, 7.37], [-9.76, -0.18, 7.93], [-2.57, 2.41, 7.93], [-8.31, -2.26, 9.97], [-1.2, 0.38, 10.1], [-3.95, 2.56, 10.71], [-9.96, -0.39, 10.86], [-2.53, 0.52, 12.74], [-8.55, -2.43, 12.89], [-11.29, -0.26, 13.51], [-4.21, 2.38, 13.66], [-2.59, 3.3, 15.61], [-2.79, 0.35, 15.72], [-7.15, -3.08, 16.19], [-4.22, 5.17, 16.47], [-4.27, 0.51, 18.42], [-2.8, 3.16, 18.82], [-7.1, -0.12, 19.24], [-7.2, -3.13, 18.93], [-6.83, 0.44, 7.12], [-5.46, 3.14, 7.37], [-4.0, -0.18, 7.93], [-8.32, 2.41, 7.93], [-6.72, 3.33, 9.97], [-6.95, 0.38, 10.1], [-5.54, -3.04, 10.71], [-4.2, -0.39, 10.86], [-8.29, 0.52, 12.74], [-6.96, 3.16, 12.89], [-5.54, -0.26, 13.51], [-5.8, -3.21, 13.66], [-4.14, -2.29, 15.56], [-8.53, 0.32, 15.68], [-5.55, 2.54, 16.3], [-5.76, -0.42, 16.46], [-9.79, 0.44, 18.27], [-4.35, -2.47, 18.54], [-1.36, -0.1, 19.25], [-5.78, 2.45, 19.18], [-5.95, -1.06, 36.08], [-9.29, -1.42, 35.85], [-4.64, 2.15, 35.63], [-2.27, 1.74, 35.19], [-6.5, 0.71, 34.49], [-7.27, -2.07, 34.32], [-4.13, 2.51, 33.18], [-1.69, 2.16, 32.92], [-4.57, -0.01, 32.9], [-7.82, -0.31, 32.68], [-6.19, 0.95, 31.1], [-4.26, 2.4, 30.62], [-6.01, -1.08, 29.72], [-4.08, 0.37, 29.24], [-2.4, 1.68, 27.76], [-5.65, 1.37, 27.43], [-8.5, -0.75, 27.31], [-6.09, -1.14, 27.09], [-2.93, 3.44, 26.13], [-3.68, 0.69, 25.9], [-7.86, -0.29, 24.95], [-5.47, -0.7, 24.73], [-8.32, -2.83, 24.57], [-4.22, 2.47, 24.26], [-9.93, -1.78, 22.8], [-7.92, -0.26, 22.22], [-2.39, 1.7, 21.36], [-7.73, -2.5, 21.25], [-8.03, 1.74, 36.08], [-7.2, -4.22, 35.85], [-2.56, -0.65, 35.63], [-4.35, 4.54, 35.19], [-4.41, -2.08, 34.49], [-9.35, 0.73, 34.32], [-2.05, -0.29, 33.18], [-3.77, 4.96, 32.92], [-6.65, 2.78, 32.9], [-5.74, -3.1, 32.68], [-4.11, -1.85, 31.1], [-2.17, -0.39, 30.62], [-8.09, 1.71, 29.72], [-6.16, 3.17, 29.24], [-4.48, 4.48, 27.76], [-3.57, -1.43, 27.43], [-6.41, -3.55, 27.31], [-8.17, 1.66, 27.09], [-0.86, 0.66, 26.13], [-5.75, 3.48, 25.9], [-5.76, -3.12, 24.97], [-7.53, 2.11, 24.74], [-10.38, -0.04, 24.63], [-2.14, -0.35, 24.27], [-7.78, -4.71, 22.85], [-5.75, -3.22, 22.39], [-4.43, 4.47, 21.4], [-9.93, 0.42, 20.94]], "relaxed_positions_A": [[-1.08, 0.44, 7.12], [-7.05, -2.45, 7.37], [-9.76, -0.18, 7.93], [-2.57, 2.41, 7.93], [-8.31, -2.26, 9.97], [-1.2, 0.38, 10.1], [-3.95, 2.56, 10.71], [-9.96, -0.39, 10.86], [-2.53, 0.52, 12.74], [-8.55, -2.43, 12.89], [-11.29, -0.26, 13.51], [-4.21, 2.38, 13.66], [-2.58, 3.3, 15.6], [-2.79, 0.37, 15.74], [-7.13, -3.08, 16.18], [-4.22, 5.16, 16.48], [-4.27, 0.48, 18.46], [-2.8, 3.14, 18.78], [-7.11, -0.16, 19.2], [-7.15, -3.23, 18.94], [-6.83, 0.44, 7.12], [-5.46, 3.14, 7.37], [-4.0, -0.18, 7.93], [-8.32, 2.41, 7.93], [-6.72, 3.33, 9.97], [-6.95, 0.38, 10.1], [-5.54, -3.04, 10.71], [-4.2, -0.39, 10.86], [-8.29, 0.52, 12.74], [-6.96, 3.16, 12.89], [-5.54, -0.26, 13.51], [-5.8, -3.21, 13.66], [-4.12, -2.27, 15.55], [-8.52, 0.33, 15.65], [-5.54, 2.54, 16.31], [-5.76, -0.42, 16.47], [-9.76, 0.42, 18.25], [-4.34, -2.48, 18.48], [-1.38, -0.14, 19.3], [-5.79, 2.41, 19.21], [-5.94, -1.04, 36.11], [-9.28, -1.4, 35.87], [-4.64, 2.16, 35.65], [-2.26, 1.76, 35.22], [-6.49, 0.73, 34.51], [-7.26, -2.05, 34.34], [-4.12, 2.53, 33.21], [-1.68, 2.18, 32.94], [-4.57, 0.0, 32.93], [-7.82, -0.29, 32.71], [-6.19, 0.96, 31.13], [-4.25, 2.42, 30.64], [-6.01, -1.07, 29.75], [-4.07, 0.39, 29.26], [-2.39, 1.7, 27.78], [-5.64, 1.38, 27.45], [-8.49, -0.74, 27.33], [-6.08, -1.13, 27.11], [-2.93, 3.47, 26.16], [-3.69, 0.7, 25.93], [-7.88, -0.3, 24.98], [-5.48, -0.7, 24.73], [-8.31, -2.81, 24.61], [-4.22, 2.47, 24.29], [-9.91, -1.8, 22.8], [-7.92, -0.27, 22.19], [-2.43, 1.69, 21.35], [-7.75, -2.51, 21.21], [-8.02, 1.76, 36.11], [-7.2, -4.2, 35.87], [-2.55, -0.63, 35.65], [-4.34, 4.56, 35.22], [-4.41, -2.07, 34.51], [-9.34, 0.75, 34.34], [-2.04, -0.27, 33.21], [-3.77, 4.97, 32.94], [-6.65, 2.8, 32.93], [-5.73, -3.09, 32.71], [-4.1, -1.83, 31.13], [-2.17, -0.38, 30.64], [-8.09, 1.73, 29.75], [-6.16, 3.19, 29.26], [-4.47, 4.49, 27.78], [-3.56, -1.41, 27.45], [-6.41, -3.53, 27.33], [-8.17, 1.67, 27.11], [-0.85, 0.67, 26.16], [-5.76, 3.49, 25.93], [-5.78, -3.12, 24.98], [-7.54, 2.11, 24.74], [-10.37, -0.03, 24.62], [-2.16, -0.34, 24.3], [-7.81, -4.66, 22.86], [-5.76, -3.2, 22.38], [-4.45, 4.48, 21.46], [-9.94, 0.44, 20.93]], "largest_force_eV_per_A": 0.033}, "run_times": ["structure search with the learned potential PET-MAD and D3 (96 atoms): 153 s on 16 vCPUs (AMD EPYC).", "r²SCAN+rVV10 relaxation of a slab in our DFT code, 5 runs (40 to 96 atoms): 42 to 139 s each on 16 vCPUs (AMD EPYC).", "r²SCAN+rVV10 single point of a slab in our DFT code, 5 runs (40 to 96 atoms): 44 to 256 s each on 16 vCPUs (AMD EPYC, Intel Xeon)."]}